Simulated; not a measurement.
{"formula": "RbSb2", "space_group": "C2/m", "property": "point defect", "of": {"defect": "Se on Sb's site", "site": ["Sb", "4i", 0.4331, 0, 0.1847]}, "method": {"name": "r²SCAN+rVV10 supercell at one k-point, searched from several starting structures in PBEsol, corrected for its size, and set against HSE06's band edges", "program": "VASP 6.6.1, with our DFT code for the band edges and the permittivity, and pydefect 0.10.1 for the correction"}, "notes": ["Charges from +1 to −1 were calculated, in a supercell of 48 atoms whose images lie 12.0 Å apart. There, at one mean-value k-point, away from Γ, VASP relaxed twelve defect structures with PBEsol, and then, with r²SCAN+rVV10, the best at each charge that the defect held. A relaxation stops, often at its first step in the second functional, once it is predicted to gain under 4 meV more in the first or 8 meV in the second, and that gain is counted. One that runs out of steps may have up to 50 meV left. The size correction (after Kumagai and Oba) uses a static permittivity of 7.3 to 12.7 by axis. Of two sites it is on the one that is lowest at a charge of +1, by 0.64 eV in PBEsol. Its other charges were started only there, and on another site its levels may differ.", "The remaining notes are on the crystal's structure and ground state.", "Without spin–orbit coupling, a narrow gap in r²SCAN+rVV10 of a compound of Sb, Te, Hg or Tl can be too wide as well as too narrow."], "caution": "Some of these results are doubtful; see the notes after them.", "structure": {"cell": {"a": 13.911, "b": 4.166, "c": 8.592, "beta": 105.25}, "sites": [["Rb", "4i", 0.1637, 0, 0.1993], ["Sb", "4i", 0.0968, 0, 0.6093], ["Sb", "4i", 0.4331, 0, 0.1847]], "relaxed_in": "r²SCAN+rVV10", "starting_structure": "a calculated one from the Materials Project"}, "values": {"host_band_gap_eV": 0.88, "stable_charges": [1, 0, -1], "transition_levels": [{"charges": "+1/0", "above_valence_band_eV": 0.22, "below_conduction_band_eV": 0.66}, {"charges": "0/-1", "above_valence_band_eV": 0.37, "below_conduction_band_eV": 0.51}], "formation_energy_with_fermi_level_at_valence_band_top_eV": {"+1": 0.86, "0": 1.08, "-1": 1.45}, "formation_energy_with_fermi_level_in_mid_gap_eV": 1.01, "growth_for_these_energies": {"favours_the_defect": "most", "chemical_potentials_from_elements_at_0_K_eV": {"Se": -1.43, "Sb": 0.0}, "in_equilibrium_with": ["elemental Sb", "solid Rb₃SbSe₃ from the Materials Project"]}, "unpaired_electrons": {"+1": 0, "0": 1, "-1": 0}, "capture_of_a_carrier": {"charge_before": 0, "captures": "electron", "zero_phonon_line_eV": 0.51, "relaxation_energy_eV": 0.42, "mean_phonon_energy_meV": 9, "huang_rhys_factor": 44.1, "classical_barrier_to_nonradiative_capture_eV": 0.01, "emission_peak_if_radiative_eV": null, "emission_width_at_300_K_eV": null}}, "ground_state": {"method": "r²SCAN+rVV10", "program": "our DFT code", "energy_above_hull_meV_per_atom": 0, "magnetic_order": "none"}, "notes_on_the_results": {"notes": ["Aligned by the mean electrostatic potential, HSE06's valence-band top lies 0.16 eV below r²SCAN+rVV10's, and its conduction-band bottom 0.13 eV above r²SCAN+rVV10's, whose gap is 0.59 eV with the supercell's settings. These values leave out spin–orbit coupling, which narrows the ground state's gap by 0.05 eV. Unless it is said below, a deep level stays put while those edges move, so its depth changes by that edge's shift.", "At a charge of +1, it has 2 Sb at 2.71 Å, where Sb had 2 Sb at 2.83 Å. At a charge of 0, with one unpaired electron and 72% of the atoms' spin on one Sb and one Se, it has 1 Sb at 2.60 Å, where Sb had 2 Sb at 2.83 Å (of which 1 Sb is now 3.41 Å away), and lies 0.5 Å off the site. At a charge of −1, it has 1 Sb at 2.60 Å, where Sb had 2 Sb at 2.83 Å (of which 1 Sb is now 4.05 Å away), and lies 1.0 Å off the site.", "At a charge of 0 the defect can capture an electron from the conduction-band bottom, which frees 0.51 eV. The atoms then move, by 17.2 amu^½ Å in mass-weighted distance, and give 0.42 eV to phonons, so the emission peaks at 0.10 eV. Of that relaxation, 0.02 eV is the correction for the cell's size, mostly for the ions' polarisation beyond it. The motion and its forces are only those within the cell. By the forces that set off that motion, the phonons' mean energy is 9 meV, and so the Huang–Rhys factor is 44. That makes the band 0.15 eV wide at half its height in the cold, and 0.35 eV at 300 K. The two states' parabolas cross 0.01 eV up, which is the classical barrier to capture without light. Any error in HSE06's gap passes into these energies. Stiff modes rule the phonons' mean energy, so the Huang–Rhys factor is a lower bound. By these energies so much of what the capture frees goes to phonons that it would hardly give light, so its peak and width are only for information. In our tests in GaN, this method's emission peaks were 0.15 to 0.9 eV too low.", "The charge 0 is stable by only 0.07 eV, which is within this method's error, so it may not be stable at all. Only the nearest neighbours are listed, so longer bonds may be left out."], "on_the_method": {"known_error": "Twenty donors' levels were 0.15 eV from measured ones on average, but the seven deeper than 0.1 eV were 0.4 off and the worst 1.4; formation energies were 0.5 eV off for Schottky and Frenkel pairs, nearly all in halides, and a like calculation of neutral oxygen vacancies was 0.8 eV off."}}, "run_times": {"this_property": ["Our DFT code, r²SCAN single point, 2 runs (6 atoms): 6 s (36 k-points) and 29 s (200 k-points) on 4 vCPUs.", "Our DFT code, r²SCAN single point with band energies (6 atoms, 120 k-points, bands at 168 k-points): 10 s on 16 vCPUs (AMD EPYC).", "Our DFT code, r²SCAN single point with band energies (6 atoms, 120 k-points, bands at 35 k-points): 13 s on 4 vCPUs (AMD EPYC).", "Our DFT code, HSE06 single point with band energies (6 atoms, 80 k-points, bands at 4 k-points): 2.6 min on 16 vCPUs (AMD EPYC).", "Our DFT code, r²SCAN single point with band energies (6 atoms, 96 k-points, bands at 4 k-points): 10 s on 4 vCPUs (AMD EPYC).", "Our DFT code, r²SCAN DFPT Γ-point phonons, permittivity and Born charges with their ground state (6 atoms, 120 k-points, 605-point k-mesh for the density and further k-points of its own for the field's response): 52 s on 16 vCPUs (AMD EPYC).", "pydefect, finite-size charge corrections, 13 runs: 2 to 3 s each on 4 vCPUs (AMD EPYC), summing to 27 s.", "Its runs, timed or not, include those on the perfect crystal, and any on an element, but not those behind its hull of competing phases."]}}